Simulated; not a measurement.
{"formula": "MgCo2V2O8", "space_group": "Pm", "property": "band gap", "method": {"name": "HSE06, without phonons or spin–orbit coupling", "program": "dft", "known_error": "In our tests on 44 magnetic insulators of 3d metals, HSE06 missed the measured gap, mostly an edge of absorption, by 0.7 eV on average, and was usually too wide."}, "notes": ["The least direct gap is taken within one spin.", "Excitations within a partly filled d shell can absorb light far below this gap.", "Coordinates of k are in the reciprocal axes of the conventional cell.", "The remaining notes are on the crystal's structure and ground state.", "The crystal's structure is within 0.1 Å of space group Amm2.", "r²SCAN+U can choose the wrong magnetic order, or give one to a crystal that really has none.", "With a U, an order of the d orbitals can distort a crystal far more than it really does."], "caution": "The crystal's structure or ground state is in some doubt; see the notes after the results.", "values": {"band_gap_eV": 3.61, "gap_type": "between opposite spins", "valence_top_at": "zone-boundary point k = (0.5, 0, 0)", "conduction_bottom_at": "Γ", "least_direct_gap_eV": 3.68, "least_direct_gap_at": "zone-boundary point k = (0, 0, 0.5)", "sizes_of_the_largest_moments_within_atomic_spheres_μB": {"Co": 2.6}}, "structure": {"cell": {"a": 5.134, "b": 6.327, "c": 5.16, "beta": 113.72}, "sites": [["Mg", "1a", 0, 0, 0], ["Co", "2c", 0.3364, 0.2573, 0.6582], ["V", "1a", 0.6822, 0, 0.3121], ["V", "1b", 0.982, 0.5, 0.0154], ["O", "1a", 0.0602, 0, 0.4213], ["O", "1a", 0.5731, 0, 0.9353], ["O", "1b", 0.1164, 0.5, 0.3783], ["O", "1b", 0.6186, 0.5, 0.8842], ["O", "2c", 0.0953, 0.2756, 0.9002], ["O", "2c", 0.566, 0.2089, 0.4245]], "relaxed_in": "r²SCAN+U (U = 2.3 eV on Co and 1 eV on V)", "starting_structure": "a calculated one from the Materials Project"}, "ground_state": {"method": "r²SCAN+U", "program": "dft", "energy_above_hull_meV_per_atom": 84, "band_gap_eV": 2.72, "magnetic_order": "ferromagnetic", "kind_of_order_is_decided_in_this_method": false}, "notes_on_the_results": {"notes": ["The valence top is in the minority spin, and the conduction bottom in the other.", "The remaining notes are on the crystal's structure and ground state.", "The crystal's relaxation began in space group Amm2 with 13 atoms in the primitive cell, and didn't keep that symmetry.", "Another structure of this formula, one from the Materials Project in space group C2/m, lies 65 meV per atom below the crystal.", "The magnetic order is undecided, since the lowest states are too close to rank with confidence.", "The gap depends on the order: in r²SCAN+U and on the same k-points, another state, with opposed spins and no net moment, has a gap that is 0.06 eV wider."]}, "run_times": {"this_property": ["HSE06 single point with band energies (13 atoms, 48 k-points, bands at 6 k-points, spin-polarised): 55 s on 16 vCPUs (AMD EPYC)."]}}